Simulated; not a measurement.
{"formula": "Cd4GeSe6", "space_group": "Cc", "property": "electric field gradients and quadrupole couplings", "method": {"name": "r²SCAN+rVV10", "program": "dft", "known_error": "In our tests on 74 crystals, 83 quadrupole couplings of various elements lay typically 10% from the measured ones, and within 25% four times in five, though small ones can be far off."}, "notes": ["The gradients are for atoms at rest. Vzz is the tensor's principal value of largest size. A coupling is the size of eQVzz/h, for the isotope's tabulated quadrupole moment Q (Stone, IAEA, INDC(NDS)-0833, 2021). A site's number counts its element's sites in the structure's order.", "The remaining notes are on the crystal's structure and ground state.", "The gap in r²SCAN+rVV10 is typically 20 to 30% too narrow, by our tests."], "caution": "Some of these results are doubtful; see the notes after them.", "structure": {"cell": {"a": 12.893, "b": 7.439, "c": 12.89, "beta": 109.88}, "sites": [["Cd", "4a", 0, 0.0755, 0], ["Cd", "4a", 0.1323, 0.2993, 0.3418], ["Cd", "4a", 0.3142, 0.3891, 0.6925], ["Cd", "4a", 0.3423, 0.1061, 0.0075], ["Ge", "4a", 0.066, 0.2315, 0.7558], ["Se", "4a", 0.1074, 0.4852, 0.6684], ["Se", "4a", 0.1442, 0.2818, 0.9456], ["Se", "4a", 0.1452, 0.0178, 0.2041], ["Se", "4a", 0.3215, 0.2476, 0.5064], ["Se", "4a", 0.3749, 0.2588, 0.2064], ["Se", "4a", 0.4473, 0.2708, 0.8859]], "relaxed_in": "r²SCAN+rVV10", "starting_structure": "a measured one from the Crystallography Open Database"}, "values": {"sites": {"Cd1": {"Vzz_1e21_V_per_m2": 4.01, "asymmetry": 0.52}, "Cd2": {"Vzz_1e21_V_per_m2": 6.43, "asymmetry": 0.62}, "Cd3": {"Vzz_1e21_V_per_m2": 5.92, "asymmetry": 0.45}, "Cd4": {"Vzz_1e21_V_per_m2": 5.54, "asymmetry": 0.76}, "Ge": {"Vzz_1e21_V_per_m2": -1.67, "asymmetry": 0.99, "isotope": "73Ge", "quadrupole_coupling_size_MHz": 7.9, "highest_NQR_line_MHz": 1.21}, "Se1": {"Vzz_1e21_V_per_m2": 20.5, "asymmetry": 0.38}, "Se2": {"Vzz_1e21_V_per_m2": 23.1, "asymmetry": 0.42}, "Se3": {"Vzz_1e21_V_per_m2": 26.4, "asymmetry": 0.51}, "Se4": {"Vzz_1e21_V_per_m2": 5.09, "asymmetry": 0.65}, "Se5": {"Vzz_1e21_V_per_m2": 26.0, "asymmetry": 0.53}, "Se6": {"Vzz_1e21_V_per_m2": 5.15, "asymmetry": 0.82}}}, "ground_state": {"method": "r²SCAN+rVV10", "program": "dft", "energy_above_hull_meV_per_atom": 1, "magnetic_order": "none"}, "notes_on_the_results": {"notes": ["By Löwdin's projections, Ge's p orbital along the axis of Vzz holds 0.77 electrons, and the two across it 0.78 each on average. These counts move charge from anions to cations, so they compare only between sites with like neighbours, and to about 0.03 electron. In our tests an imbalance of under 0.2 electron followed the gradient poorly.", "Where the asymmetry is near 1, Vzz's sign and axis say little."]}, "run_times": {"this_property": ["r²SCAN+rVV10 single point with electric field gradients (22 atoms, 64 k-points): 34 s on 16 vCPUs (AMD EPYC).", "r²SCAN+rVV10 single point (22 atoms, 64 k-points): 54 s on 16 vCPUs (AMD EPYC).", "Together these used 23 vCPU-minutes."]}}